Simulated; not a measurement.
{"formula": "Ba2GeTe4", "space_group": "Ama2", "property": "orbital make-up of the electronic states", "method": {"name": "r²SCAN+rVV10, with Löwdin's projections of the states", "program": "our DFT code", "known_error": "In our tests on 61 crystals, our DFT code and VASP agreed within 0.05 eV on a centre and 1 point on a share nine times in ten, but another choice of orbitals often changes a share by 10 to 60% of itself, and typically moves a centre by 0.1 eV, or by 0.3 for an early metal's d and 0.7 for a metal's p."}, "notes": ["Our DFT code projects the states on free atoms' orbitals, made orthogonal by Löwdin's method, and our own script averages over energy, so counts and shares are approximate.", "A shell's centre is the mean energy of the middle 80% of its filled states, over all its element's atoms, and its marks are the means around their 10% and 90% points. Its count includes its share of the bonds, so a formally empty shell has one too.", "Energies are from the valence-band top, and states are counted down to −17 eV. A shell may have gaps between its marks, so its centre is a mean and needn't be a level. Weight in a distant band can pull a mark far out, and the centre too.", "The shares of the highest filled and the lowest empty state are means over any states that are degenerate with them. Those within 0.3 eV can differ, since a flatter band nearby can outweigh that state.", "The rest of the states lies in shells that aren't named, such as most elements' outer s, or in no orbital, as between the atoms. Most metals' empty p shells aren't projected on, so their neighbours' counts and shares take in part of that weight.", "The empty d shell of Ba is projected on for the shares, and not for the counts.", "The d shell of Ba is wide enough to take in part of the neighbours' states, so its weight in the filled states can be too high.", "These states are calculated without spin–orbit coupling, which would split Ba 5p and Te 5p.", "The remaining notes are on the crystal's structure and ground state.", "Without spin–orbit coupling, a narrow gap in r²SCAN+rVV10 of a compound of Sb, Te, Hg or Tl can be too wide as well as too narrow.", "With spin–orbit coupling a gap in r²SCAN+rVV10 is usually too narrow, so it needn't be nearer the real one than the gap without."], "values": {"filled_shells": {"Ba 5p": {"electrons_per_atom": 6.0, "centre_eV": -12.93, "lower_mark_eV": -13.2, "upper_mark_eV": -12.3}, "Ge 4s": {"electrons_per_atom": 1.4, "centre_eV": -8.82, "lower_mark_eV": -11.6, "upper_mark_eV": -6.5}, "Ge 4p": {"electrons_per_atom": 2.5, "centre_eV": null, "lower_mark_eV": null, "upper_mark_eV": -1.9}, "Te 5s": {"electrons_per_atom": 1.8, "centre_eV": -10.07, "lower_mark_eV": -11.7, "upper_mark_eV": -7.0}, "Te 5p": {"electrons_per_atom": 4.8, "centre_eV": -1.48, "lower_mark_eV": -3.7, "upper_mark_eV": -0.4}}, "shares_within_0.3_eV_of_the_valence_band_top_percent": {"Te 5p": 89, "Ba 5d": 6, "Ge 4p": 2, "Te 5s": 1, "the rest": 2}, "shares_within_0.3_eV_of_the_conduction_band_bottom_percent": {"Te 5p": 48, "Ge 4s": 29, "Ba 5d": 17, "Ge 4p": 1, "Te 5s": 1, "the rest": 5}, "shares_of_the_highest_filled_state_percent": {"Te 5p": 95, "Ba 5d": 2, "Ge 4p": 1, "the rest": 2}, "shares_of_the_lowest_empty_state_percent": {"Te 5p": 46, "Ge 4s": 30, "Ba 5d": 18, "Te 5s": 1, "the rest": 5}}, "structure": {"cell": {"a": 11.383, "b": 11.529, "c": 8.26}, "sites": [["Ba", "4a", 0, 0, 0], ["Ba", "4b", 0.25, 0.1984, 0.4372], ["Ge", "4b", 0.25, 0.2781, 0.9632], ["Te", "4b", 0.25, 0.0798, 0.8104], ["Te", "4b", 0.25, 0.4317, 0.7321], ["Te", "8c", 0.0583, 0.2922, 0.1345]], "relaxed_in": "r²SCAN+rVV10", "starting_structure": "a calculated one, made by putting other elements into a structure from the Materials Project or the Crystallography Open Database and relaxing it with the learned potential PET-OMat"}, "ground_state": {"method": "r²SCAN+rVV10", "program": "our DFT code", "energy_above_hull_meV_per_atom": 37, "magnetic_order": "none"}, "notes_on_the_results": {"notes": ["Part of Ge 4p lies far down, among the s bands, which pull its lower mark down to −10.1 eV, and can pull its centre too, which comes out at −4.28 eV, so neither is given as a value.", "The highest energy at which Ba 5p holds most of the states is −12.70 eV, and the next band begins 0.85 eV above that."]}, "run_times": {"this_property": ["Our DFT code, r²SCAN+rVV10 single point with density of states, 2 runs (14 atoms, 75 k-points, 405-point k-mesh for the density of states): 61 to 82 s each on 16 vCPUs (AMD EPYC).", "Of these, the runs added for the analysis of the shells (methods run: r²SCAN+rVV10) used 22 vCPU-minutes.", "Of these, the runs added for the analysis of the band edges (methods run: r²SCAN+rVV10) used 16 vCPU-minutes.", "A calculation may also rest on runs that weren't added for it."]}}